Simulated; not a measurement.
{"formula": "SrMnTaO5", "space_group": "C2/c", "property": "refractive index and optical absorption", "method": {"name": "r²SCAN+U by independent particles, moved to HSE06's gap, without excitons, local fields, phonons or spin–orbit coupling", "program": "dft", "known_error": "We have no test on magnets, and in our tests on 54 other crystals with direct gaps over 1.2 eV, it missed the refractive index measured below the gap by 3% on average."}, "notes": ["In a magnet one shift for all transitions is crude, and those within an ion's own shell, which colour many such crystals, are missing.", "The onsets share the error of HSE06's gap. In our tests on 44 magnetic insulators of 3d metals, HSE06 missed the measured gap, mostly an edge of absorption, by 0.7 eV on average, and was usually too wide.", "Coordinates of k are in the reciprocal axes of the conventional cell.", "The remaining notes are on the crystal's structure and ground state.", "In our tests on oxides, the gap in r²SCAN with a U missed measured ones by 0.5 eV on average, and was about as often too wide as too narrow.", "r²SCAN+U can choose the wrong magnetic order, or give one to a crystal that really has none."], "structure": {"cell": {"a": 6.428, "b": 9.524, "c": 7.488, "beta": 110.08}, "sites": [["Sr", "4e", 0, 0.3253, 0.25], ["Mn", "4e", 0, 0.6728, 0.25], ["Ta", "4a", 0, 0, 0], ["O", "4e", 0, 0.0629, 0.25], ["O", "8f", 0.0693, 0.1986, 0.5877], ["O", "8f", 0.1791, 0.4575, 0.9243]], "relaxed_in": "r²SCAN+U (U = 1.7 eV on Mn)", "starting_structure": "a calculated one from the Alexandria database"}, "values": {"refractive_index_at_long_wavelengths": 2.07, "electronic_permittivity": 4.27, "refractive_index_at_589_nm": 2.15, "refractive_index_at_589_nm_by_polarisation": {"at 27° from a": 2.07, "at 47° from c": 2.17, "along b": 2.22}, "birefringence_at_long_wavelengths": 0.117, "birefringence_at_589_nm": 0.148, "abbe_number": 14, "onset_of_direct_absorption_at_1_per_μm_eV": 2.96, "onset_above_band_gap_eV": 0.07, "onset_of_direct_absorption_at_10_per_μm_eV": 3.18, "direct_absorption_at_589_nm_per_μm": 0, "efficiency_of_an_ideal_solar_cell_0.5_μm_thick_by_direct_absorption_percent": 4.8}, "ground_state": {"method": "r²SCAN+U", "program": "dft", "energy_above_hull_meV_per_atom": 100, "magnetic_order": "antiferromagnetic"}, "notes_on_the_results": {"notes": ["Every transition is moved up by 1.39 eV, which makes the least direct gap 2.96 eV, as in HSE06. The band gap in HSE06 is 2.89 eV, and without phonons nothing is absorbed between the two.", "The transition across r²SCAN+U's least direct gap, at a point near k = (0.18, 1, −0.45), is weak: its Kane energy 2|p|²/m is 0.08 eV, as a mean over polarisations. No transition at that point up to 3.0 eV higher has a mean Kane energy of 1 eV.", "Some polarisation reaches 1 per μm at 2.96 eV, and at 3.14 eV all of them do, a spread of 0.18 eV. The first polarisation lies along b and the last at 21° from a, 90° apart.", "Up to 10 eV, the mean ε₂, smoothed by 0.1 eV, has peaks of 1.9 at 3.4 eV, 1.5 at 4.4 eV and 5.5 at 6.9 eV.", "Sunlight (AM1.5G) offers 2.5 mA/cm² above the band gap of 2.89 eV, of which a film 500 nm thick on a mirror, with no reflection at its front, absorbs 2.0 by direct transitions. With only the radiative loss of a perfect absorber with that gap, a film's efficiency would be 4.8%."]}, "run_times": {"this_property": ["HSE06 single point with band energies (16 atoms, 45 k-points, bands at 7 k-points, spin-polarised): 60 s on 16 vCPUs (AMD EPYC).", "r²SCAN+U single point with independent-particle optics (16 atoms, 192 k-points, 96-point k-mesh for the optics, 146 bands, k·p interpolation between the k-points, spin-polarised): 92 s on 16 vCPUs (AMD EPYC).", "r²SCAN+U single point with independent-particle optics (16 atoms, 192 k-points, 1 k-point for the optics, 53 empty bands, spin-polarised): 70 s on 16 vCPUs (AMD EPYC).", "Together these used 59 vCPU-minutes."]}}